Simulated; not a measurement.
{"formula": "AgNp2I8", "space_group": "C2/m", "property": "Mössbauer parameters", "of": {"nucleus": "237Np"}, "method": {"name": "r²SCAN+rVV10", "program": "dft", "known_error": "In our tests its isomer shifts missed 6 measured ones by 6 mm/s on average, of a range of 92."}, "notes": ["The parameters are for atoms at rest. They are calculated with harder PAW data than usual. Velocities are for the γ ray of 59.54 keV. The coupling is eQVzz, for the ground level's tabulated quadrupole moment Q of +3886 mb (Stone, IAEA, INDC(NDS)-0833, 2021).", "The isomer shift is against NpAl₂, from the density at the nucleus by a straight line that is fitted to the measured shifts of 6 sites. So few sites, of which only one is in a metal, make the known error itself unsure. The one of Np(VI) was missed by 16 mm/s when it was left out of the fit. We haven't compared this nucleus's calculated couplings with measured ones.", "Spin–orbit coupling is left out, which can move the gradients at and beside Np and I. In our tests it moved some heavy elements' by next to nothing, and Bi's in Bi₂Se₃ by over half.", "The gradients are those of the magnetic state, whose order, uneven filling of the orbitals or slight distortion can give a site a gradient or an asymmetry that the structure's symmetry forbids.", "The remaining notes are on the crystal's structure and ground state.", "A partly filled 5f shell has several states in r²SCAN, and a calculation can end in one that is up to 0.1 eV per atom above the lowest, with another gap and another ranking of the magnetic orders.", "The ground state's moments on neptunium are the spins alone, without the orbital moments that spin–orbit coupling brings. The real moments on neptunium, and their order, may be quite different, or they may vanish.", "Without a U, r²SCAN+rVV10 can turn an insulating oxide or halide with moments into a metal.", "r²SCAN+rVV10 can give a metal moments that are too large, or that the real one lacks, and can choose the wrong order."], "caution": "The crystal's structure or ground state is in some doubt; see the notes after the results.", "values": {"sites": {"Np": {"isomer_shift_mm_per_s": 28, "quadrupole_coupling_mm_per_s": null}}}, "structure": {"cell": {"a": 23.254, "b": 4.256, "c": 8.321, "beta": 85.96}, "sites": [["Ag", "2a", 0, 0, 0], ["Np", "4i", 0.3402, 0, 0.3126], ["I", "4i", 0.1037, 0, 0.4719], ["I", "4i", 0.1387, 0, 0.9741], ["I", "4i", 0.2652, 0, 0.6832], ["I", "4i", 0.4863, 0, 0.2288]], "relaxed_in": "r²SCAN+rVV10", "starting_structure": "a calculated one from the Alexandria database"}, "ground_state": {"method": "r²SCAN+rVV10", "program": "dft", "energy_above_hull_meV_per_atom": 0, "magnetic_order": "ferromagnetic", "kind_of_order_is_decided_in_this_method": false}, "notes_on_the_results": {"notes": ["At Np the calculation gives a quadrupole coupling eQVzz of −21.23 mm/s, from Vzz = −10.8 along b and η = 0.32, with Vzz in 10²¹ V/m².", "No quadrupole coupling is given as a value, since the f shell may be partly filled, and this calculation can't be relied on for which of its orbitals are filled.", "No hyperfine field is given, since at Np it usually comes mostly from the 5f electrons' orbital moment, which needs spin–orbit coupling.", "The remaining notes are on the crystal's structure and ground state.", "The crystal's relaxation moved far from the starting structure.", "The magnetic order is undecided, since the lowest states are too close to rank with confidence.", "The ground state's Fermi level lies about 0.3 eV below a gap of about 1.2 eV, with 1 hole between them for every 11 atoms. r²SCAN puts the filled 5f levels of neptunium too high and the empty ones too low, which can close a gap, and then makes its magnetic order unreliable.", "Spin–orbit coupling takes the ground state's density of states at the Fermi level from 0.33 to 0.47 per eV per atom."]}, "run_times": {"this_property": ["r²SCAN+rVV10 single point with electric field gradients, 2 runs (11 atoms, spin-polarised, 800 eV cutoff): 8.2 min (240 k-points) and 18 min (480 k-points) on 16 vCPUs (Intel Xeon)."]}}